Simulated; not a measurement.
{"formula": "Zr4Sb2AsP", "space_group": "P-3m1", "property": "electron–phonon coupling and superconductivity", "method": {"name": "Harmonic phonons and their coupling to the electrons by linear response in PBEsol, with spin–orbit coupling, and then the isotropic Eliashberg equations, with an assumed μ* of 0.13, the conventional value (arXiv:cond-mat/9604124), which we take at the phonons' root mean square energy", "program": "dft", "known_error": "In our tests on 11 heavy superconductors it gave 0.4 to 3.4 times the measured transition temperatures, and typically 0.8 times."}, "notes": ["The mesh of phonons stands for a supercell 11 Å wide. The electrons' smearing of 0.4 eV, with which the phonons were calculated, can hide a weak charge-density wave. For the sums over the Fermi surface, the phonons and their coupling were interpolated onto a much denser mesh.", "A transition temperature of zero means that none was found down to 0.1 K.", "It's in PBEsol since we don't run r²SCAN's linear response with spin–orbit coupling."], "caution": "Some of these results are doubtful; see the notes after them.", "values": {"electron_phonon_coupling_lambda": 0.15, "lambda_by_the_element_that_moves": {"Zr": 0.08, "Sb": 0.04, "As": 0.02, "P": 0.01}, "three_lowest_branches_share_of_lambda_percent": 21, "most_strongly_coupled_share_of_the_zone_that_gives_half_of_lambda_percent": 28, "superconducting_temperature_K": 0.0, "superconducting_temperature_at_other_mu_star_K": {"0.10": 0, "0.16": 0}, "superconducting_temperature_anisotropic_K": 0.0, "sommerfeld_coefficient_with_phonon_enhancement_mJ_per_K2_per_mol_of_formula_units": 6.2, "states_of_both_spins_at_fermi_level_per_eV_per_atom": 0.28, "plasma_energy_eV": 2.2, "root_mean_square_fermi_speed_1e6_m_per_s": 0.37, "coupling_weighted_logarithmic_mean_phonon_energy_meV": 17, "coupling_weighted_root_mean_square_phonon_energy_meV": 22, "lambda_times_mean_square_phonon_energy_meV2": 72, "phonon_energy_below_which_half_of_lambda_lies_meV": 20, "highest_phonon_energy_meV": 48}, "structure": {"cell": {"a": 3.886, "c": 13.368}, "sites": [["Zr", "2d", "1/3", "2/3", 0.1097], ["Zr", "2d", "1/3", "2/3", 0.3992], ["Sb", "2d", "1/3", "2/3", 0.7468], ["As", "1a", 0, 0, 0], ["P", "1b", 0, 0, 0.5]], "relaxed_in": "r²SCAN", "starting_structure": "a calculated one from the Open Quantum Materials Database"}, "ground_state": {"method": "r²SCAN", "program": "dft", "energy_above_hull_meV_per_atom": 2, "magnetic_order": "none"}, "notes_on_the_results": {"notes": ["The values aren't for the structure given, but for the one to which it relaxes again in PBEsol without spin–orbit coupling, where its volume is 3.3% smaller.", "With an eighth of the points on the mesh for the Fermi surface, λ comes out 2% higher. The full mesh's density of states is within 3% of the converged one. The phonons' own mesh wasn't refined. The phonons were calculated directly at none of the wavevectors that would double the primitive cell, so an instability there could be missed."]}, "run_times": {"this_property": ["PBEsol single point, 2 runs (8 atoms): 7 s (72 k-points) and 16 s (676 k-points) on 4 vCPUs (Intel Xeon).", "PBEsol relaxation (8 atoms, 225 k-points, 5 steps): 19 s on 4 vCPUs (Intel Xeon).", "PBEsol+SOC DFPT electron–phonon coupling with its ground state, Boltzmann resistivity and Eliashberg equations (8 atoms, 243 k-points, 9-point q-mesh, 4,608-point fine k- and q-mesh): 63 min on 60 vCPUs (Intel Xeon).", "Together these used 63 vCPU-hours."]}}